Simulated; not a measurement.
{"formula": "HfIr6Si4", "space_group": "P-6m2", "property": "Mössbauer parameters", "of": {"nucleus": "193Ir"}, "method": {"name": "r²SCAN", "program": "dft", "known_error": "These runs use's own PAW data, which differ from the ground state's."}, "notes": ["Spin–orbit coupling is left out, which can move the gradients at and beside Hf and Ir. In our tests it moved some heavy elements' by next to nothing, and Bi's in Bi₂Se₃ by over half."], "values": {"sites": {"Ir1": {"isomer_shift_mm_per_s": -0.7, "quadrupole_splitting_mm_per_s": 2.53, "Vzz_1e21_V_per_m2": 16.4, "asymmetry": 0.13, "Vzz_axis": "at right angles to c"}, "Ir2": {"isomer_shift_mm_per_s": -0.3, "quadrupole_splitting_mm_per_s": -1.48, "Vzz_1e21_V_per_m2": -9.59, "asymmetry": 0.08, "Vzz_axis": "at right angles to c"}}, "mean_isomer_shift_mm_per_s": -0.5}, "structure": {"cell": {"a": 6.961, "c": 3.764}, "sites": [["Hf", "1a", 0, 0, 0], ["Ir", "3j", 0.5325, 0.4675, 0], ["Ir", "3k", 0.193, 0.807, 0.5], ["Si", "1c", "1/3", "2/3", 0], ["Si", "3k", 0.8037, 0.1963, 0.5]], "relaxed_in": "r²SCAN", "starting_structure": "a guess, made by putting other elements into another crystal's structure, and relaxing or resizing it with learned potentials"}, "ground_state": {"method": "r²SCAN", "program": "dft", "energy_above_hull_meV_per_atom": 23, "magnetic_order": "none"}, "notes_on_the_results": {"notes": ["The parameters are for atoms at rest. Velocities are for the γ ray of 73 keV. The splitting has the sign of eQVzz, for the ground level's tabulated quadrupole moment Q of +751 mb (Stone, IAEA, INDC(NDS)-0833, 2021). A site's number counts its element's sites in the structure's order.", "By Löwdin's projections in the DFT code, Ir1's d orbitals hold 8.08 electrons, and dxy + dx²−y² − (dxz + dyz)/2 − dz² is +0.05, with z along the axis of Vzz; Ir2's d orbitals hold 8.12 electrons, and dxy + dx²−y² − (dxz + dyz)/2 − dz² is −0.01, with z along the axis of Vzz. These counts move charge from anions to cations, so they compare only between sites with like neighbours, and to about 0.03 electron. A positive imbalance makes Vzz more positive, but uneven p orbitals, which aren't counted, often outweigh it.", "The isomer shift is against Ir metal, from the density at the nucleus by a straight line that is fitted to the measured shifts of 7 sites. So few sites make the known error itself unsure, and five of them are complex ions, which we calculated in salts of our own choice."]}, "run_times": {"this_property": ["r²SCAN single point with electric field gradients (11 atoms, 1,377 k-points): 2.1 min on 4 vCPUs (Intel Xeon).", "r²SCAN single point with electric field gradients on a coarser k-mesh as a check (11 atoms, 637 k-points): 66 s on 4 vCPUs (Intel Xeon).", "r²SCAN single point (11 atoms, 637 k-points): 34 s on 4 vCPUs (AMD EPYC).", "Together these used 15 vCPU-minutes."]}}